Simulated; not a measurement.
{"material": "amorphous SiO₂/largely crystalline HfO₂ with an oxide layer of 50% Li and 50% P", "family": "dipole layers between amorphous silica and largely crystalline hafnia", "design": {"dopant": "Li", "codopant": "P", "share": 50}, "added_cations_1e14_per_cm2": {"Li": 3.63, "P": 3.63}, "method": "Learned potentials made this structure. NEP89 quenched the two films, and PET-MAD relaxed them, and then, with every mass set to 25 u, melted the middle of the stack at 5000 K, held it at 3200 K for 4.5 ps, cooled it to 1400 K in 9 ps and then to 100 K, and relaxed it. r²SCAN at 500 eV (PAW, Γ point, dipole correction) then relaxed it for up to 12 steps, towards 0.12 eV/Å. Atoms tagged 0 stayed where the potentials put them, and those tagged 2 moved as one body. The undoped stacks' and crystalline oxides' values were calculated beforehand in the DFT code, with the same PAW files. A threshold shift is the vacuum step of a blank, which is the same stack with a layer of HfO₂, less this stack's. In trials with P alone, no chain of bonds joined the silica to the hafnia in 3 of 16 cells. The shift of such a cell is that of two separate faces with the oxide between them, and not of a bonded gate stack.", "check_against_measurements": "This method missed its check: for six elements, differences between mean shifts were 0.32 V off, where 0.25 was allowed and predicting no change gives 0.44. That supports a large change's direction, and not its size. The other quantities are unchecked. No measured shift was compared for Li. No measured shift was compared for P.", "limits": "There is no silicon channel, gate metal or fixed charge, and the layer was put at the interface by hand. The potentials have no explicit long-range electrostatics. PET-MAD's energies favour large dipoles more than r²SCAN's do, so it probably exaggerates differences between layers. The slab's free faces can set its gap. The melt's height is fixed by an assumed volume for each oxide, which the added thickness mostly repeats.", "note": "This is one small glass. Its step scatters from glass to glass by 0.6 to 1.2 V, depending on the layer, so only the mean of many is a prediction. A state's shares are as the DFT code divides it among the atoms, and another division would give other shares.", "zero_of_the_shifts": "The blank only adds HfO₂ to HfO₂, which should shift nothing, yet its vacuum step lies 0.26 ± 0.05 V from that of the stack with no layer, for an unknown cause. So the zero of these shifts is unsure by about that much, and those from the blank were mostly more negative than the measured ones.", "threshold_shift_of_all_cells_V": {"mean": -0.717, "standard_error": 0.1, "cells": 127, "mean_from_the_stack_with_no_layer": -0.445}, "r2SCAN": {"vacuum_step_hafnia_less_silica_eV": -1.752, "slab_gap_eV": 2.986, "highest_filled_state_shares": {"O": 0.94, "Si": 0.06, "Hf": 0.0, "Li": 0.0, "P": 0.0}, "lowest_empty_state_shares": {"O": 0.38, "Si": 0.0, "Hf": 0.61, "Li": 0.0, "P": 0.0}, "threshold_shift_V": -0.633, "largest_force_left_eV_per_angstrom": 0.1, "dopants": {"Li": {"effective_coordination_number": 3.14, "oxygen_bond_angstrom": 1.957, "share_of_its_oxygens_on_Si": 0.31, "share_of_its_oxygens_on_Hf": 0.54}, "P": {"effective_coordination_number": 3.94, "oxygen_bond_angstrom": 1.539, "share_of_its_oxygens_on_Si": 0.25, "share_of_its_oxygens_on_Hf": 0.56}}, "Si_O_Si_bridges": 44, "oxygens_on_one_Si": 8, "O_O_bonds": 0}, "structure_from_the_learned_potentials": {"cell_angstrom": [10.5, 10.5, 29.0], "elements": "O Si Si Si O O O Si O O O Si Si O Si O Si Si Si O Si O O Si O O O Si Si O O O O O Si O O Si O O Si O O O O Si O O Si O O O O Si O Si O O O Si Si O O Si O O O O O O O O Hf O O Hf O O O O Hf O O Hf Hf O Hf O O O Hf O Hf O O O O O Hf O Hf O O O Hf O O Hf O O Hf Hf O O Hf O O O O Hf Hf O O O O Hf O Hf O O Hf O O O Hf O O O Hf O Hf O O Hf O Li O Li O O O P O Li P Li P O O O O O P O", "tags": "11100011111001000110111001011001110001011000001100101011000001110010000121212211121221122211111221212111221211112122221122111122221211222222112111111111111111111111", "positions_angstrom": [[4.33, 2.092, 12.205], [3.312, 3.136, 11.322], [6.34, 7.448, 9.223], [1.159, 3.825, 6.032], [6.919, 7.622, 6.048], [6.469, 1.469, 6.269], [9.965, 4.264, 9.995], [8.74, 3.726, 10.909], [10.202, 0.35, 12.719], [7.824, 0.604, 11.288], [6.648, 8.81, 14.847], [8.874, 3.632, 6.357], [10.361, 4.846, 8.532], [4.815, 10.308, 13.699], [3.841, 4.795, 5.836], [1.033, 4.197, 7.618], [7.846, 0.888, 6.946], [7.184, 1.282, 9.921], [4.713, 10.014, 9.922], [4.77, 3.497, 5.437], [6.944, 5.989, 11.928], [9.998, 0.989, 10.121], [3.977, 8.303, 15.204], [8.081, 8.376, 6.931], [1.217, 0.791, 8.268], [8.125, 4.892, 11.835], [1.856, 8.238, 7.449], [5.146, 9.459, 15.074], [0.556, 10.452, 9.485], [8.982, 2.022, 6.651], [10.392, 9.069, 8.901], [3.295, 4.449, 12.376], [5.521, 8.631, 9.926], [7.385, 7.23, 12.863], [2.26, 1.358, 7.166], [3.602, 4.779, 7.435], [3.718, 9.927, 8.659], [9.34, 1.121, 11.586], [2.317, 4.683, 5.243], [7.614, 2.866, 10.08], [3.912, 0.597, 12.6], [7.567, 8.204, 8.491], [1.594, 2.268, 6.017], [10.159, 4.002, 5.406], [4.715, 6.122, 5.514], [6.066, 3.047, 6.32], [1.952, 2.443, 11.059], [5.624, 0.862, 9.868], [0.318, 7.854, 7.925], [0.245, 6.421, 8.698], [1.334, 9.891, 10.837], [8.157, 9.908, 6.39], [2.369, 0.414, 13.144], [4.162, 3.597, 8.377], [9.321, 2.685, 12.059], [7.734, 7.696, 14.381], [7.372, 3.883, 5.795], [3.384, 2.216, 7.978], [7.768, 0.681, 8.532], [3.17, 9.232, 7.283], [5.41, 7.195, 6.524], [4.096, 3.77, 9.982], [6.722, 6.429, 10.397], [1.146, 10.16, 12.415], [5.585, 6.609, 8.039], [2.811, 0.039, 6.389], [3.952, 10.071, 11.338], [9.612, 7.793, 6.804], [8.996, 4.578, 7.68], [4.389, 8.449, 6.592], [5.712, 3.369, 7.892], [3.971, 5.667, 14.451], [4.22, 10.496, 23.328], [5.651, 5.24, 12.603], [5.692, 10.497, 21.943], [3.167, 10.285, 19.646], [2.927, 8.754, 23.7], [8.212, 6.996, 21.749], [7.167, 4.153, 17.921], [9.649, 10.474, 18.102], [8.407, 5.602, 17.043], [8.215, 3.496, 21.75], [2.117, 4.725, 16.131], [4.22, 3.497, 23.331], [6.804, 5.25, 22.235], [4.463, 0.995, 18.855], [3.033, 3.674, 19.674], [5.687, 6.998, 21.941], [0.121, 1.746, 23.751], [0.12, 8.748, 23.754], [5.05, 1.769, 17.181], [7.147, 8.84, 20.041], [8.275, 3.444, 19.571], [7.064, 5.224, 20.19], [1.764, 5.224, 19.973], [2.966, 10.498, 21.742], [5.368, 8.746, 23.756], [9.638, 8.719, 19.886], [9.472, 3.496, 23.331], [7.045, 6.732, 18.074], [1.553, 5.251, 22.229], [1.707, 10.466, 18.206], [4.577, 3.542, 18.335], [4.178, 6.361, 17.622], [1.557, 1.749, 22.228], [0.436, 7.0, 21.938], [4.271, 5.383, 20.076], [6.807, 1.747, 22.236], [4.225, 8.638, 19.517], [9.7, 1.805, 20.016], [8.304, 7.192, 19.628], [3.09, 7.046, 19.5], [5.692, 3.498, 21.944], [9.393, 5.029, 18.946], [1.556, 8.749, 22.226], [0.441, 10.499, 21.937], [0.118, 5.248, 23.754], [5.365, 5.248, 23.757], [1.699, 8.629, 20.045], [2.998, 6.656, 16.011], [9.47, 6.998, 23.331], [8.218, 10.491, 21.75], [1.846, 7.289, 17.796], [1.808, 3.152, 17.97], [5.085, 10.496, 16.287], [0.456, 1.565, 18.52], [2.964, 3.499, 21.747], [9.474, 10.495, 23.33], [8.178, 5.25, 23.704], [8.181, 1.749, 23.706], [0.401, 8.762, 18.275], [2.924, 5.253, 23.7], [3.482, 2.548, 16.124], [1.002, 2.425, 15.789], [6.805, 8.748, 22.234], [2.96, 7.007, 21.745], [0.439, 3.5, 21.938], [2.928, 1.75, 23.699], [4.217, 6.999, 23.329], [5.368, 1.747, 23.757], [8.376, 0.017, 19.73], [1.941, 1.814, 20.089], [8.178, 8.747, 23.707], [5.633, 5.296, 18.612], [9.048, 1.541, 15.264], [0.593, 5.662, 18.539], [3.813, 6.926, 12.269], [9.71, 3.042, 14.123], [1.053, 8.765, 13.325], [9.168, 2.5, 17.669], [7.136, 1.667, 19.978], [2.127, 3.229, 16.394], [8.627, 3.917, 15.729], [3.498, 8.418, 13.175], [0.342, 8.331, 14.69], [0.197, 0.714, 15.355], [4.139, 5.627, 12.921], [0.483, 9.354, 15.806], [9.572, 7.225, 17.798], [7.791, 6.467, 15.386], [1.058, 7.043, 15.063], [9.331, 8.22, 14.302], [8.424, 2.469, 16.271], [6.962, 2.061, 16.523]]}, "structure_after_r2SCAN": {"cell_angstrom": [10.5, 10.5, 29.0], "elements": "O Si Si Si O O O Si O O O Si Si O Si O Si Si Si O Si O O Si O O O Si Si O O O O O Si O O Si O O Si O O O O Si O O Si O O O O Si O Si O O O Si Si O O Si O O O O O O O O Hf O O Hf O O O O Hf O O Hf Hf O Hf O O O Hf O Hf O O O O O Hf O Hf O O O Hf O O Hf O O Hf Hf O O Hf O O O O Hf Hf O O O O Hf O Hf O O Hf O O O Hf O O O Hf O Hf O O Hf O Li O Li O O O P O Li P Li P O O O O O P O", "tags": "11100011111001000110111001011001110001011000001100101011000001110010000121212211121221122211111221212111221211112122221122111122221211222222112111111111111111111111", "positions_angstrom": [[4.354, 2.1, 12.116], [3.288, 3.102, 11.274], [6.356, 7.424, 9.198], [1.159, 3.825, 6.032], [6.919, 7.622, 6.048], [6.469, 1.469, 6.269], [10.008, 4.223, 9.981], [8.782, 3.701, 10.895], [10.304, 0.341, 12.664], [7.837, 0.584, 11.3], [6.67, 8.783, 14.692], [8.874, 3.632, 6.357], [10.361, 4.846, 8.532], [4.958, 10.508, 13.702], [3.841, 4.795, 5.836], [1.033, 4.197, 7.618], [7.846, 0.888, 6.946], [7.195, 1.265, 9.929], [4.734, 9.975, 9.912], [4.77, 3.497, 5.437], [6.985, 5.934, 11.78], [9.99, 0.947, 10.111], [3.957, 8.346, 14.858], [8.081, 8.376, 6.931], [1.217, 0.791, 8.268], [8.222, 4.905, 11.807], [1.856, 8.238, 7.449], [5.173, 9.448, 14.941], [0.561, 10.449, 9.453], [8.982, 2.022, 6.651], [10.392, 9.069, 8.901], [3.274, 4.417, 12.316], [5.528, 8.582, 9.934], [7.258, 7.304, 12.589], [2.26, 1.358, 7.166], [3.602, 4.779, 7.435], [3.718, 9.927, 8.659], [9.359, 1.092, 11.579], [2.317, 4.683, 5.243], [7.624, 2.85, 10.098], [3.974, 0.624, 12.582], [7.567, 8.204, 8.491], [1.594, 2.268, 6.017], [10.159, 4.002, 5.406], [4.715, 6.122, 5.514], [6.066, 3.047, 6.32], [1.937, 2.379, 11.06], [5.637, 0.827, 9.87], [0.318, 7.854, 7.925], [0.245, 6.421, 8.698], [1.45, 9.923, 10.727], [8.157, 9.908, 6.39], [2.438, 0.367, 13.111], [4.162, 3.597, 8.377], [9.374, 2.658, 12.024], [7.724, 7.708, 14.087], [7.372, 3.883, 5.795], [3.384, 2.216, 7.978], [7.768, 0.681, 8.532], [3.17, 9.232, 7.283], [5.41, 7.195, 6.524], [4.066, 3.774, 9.967], [6.804, 6.31, 10.24], [1.242, 10.167, 12.292], [5.585, 6.609, 8.039], [2.811, 0.039, 6.389], [4.039, 10.004, 11.379], [9.612, 7.793, 6.804], [8.996, 4.578, 7.68], [4.389, 8.449, 6.592], [5.712, 3.369, 7.892], [4.169, 5.717, 14.213], [4.224, 10.44, 22.776], [5.7, 5.108, 12.365], [5.697, 10.441, 21.391], [3.166, 10.287, 19.104], [2.932, 8.698, 23.148], [8.217, 6.939, 21.196], [7.171, 4.1, 17.391], [9.659, 10.418, 17.581], [8.478, 5.49, 16.56], [8.22, 3.44, 21.198], [2.229, 4.66, 15.635], [4.224, 3.44, 22.778], [6.809, 5.193, 21.682], [4.278, 1.321, 18.526], [3.093, 3.569, 19.106], [5.692, 6.942, 21.388], [0.125, 1.69, 23.199], [0.125, 8.692, 23.201], [5.038, 1.792, 16.756], [7.139, 8.781, 19.498], [8.27, 3.379, 19.04], [7.1, 5.177, 19.646], [1.817, 5.134, 19.418], [2.971, 10.441, 21.19], [5.372, 8.689, 23.204], [9.636, 8.703, 19.371], [9.476, 3.44, 22.779], [7.107, 6.679, 17.545], [1.558, 5.195, 21.677], [1.721, 10.44, 17.674], [4.557, 3.638, 17.651], [4.224, 6.428, 17.173], [1.562, 1.692, 21.675], [0.44, 6.944, 21.386], [4.315, 5.308, 19.558], [6.812, 1.69, 21.684], [4.226, 8.659, 18.974], [9.659, 1.716, 19.512], [8.318, 7.172, 19.097], [3.135, 7.013, 19.002], [5.696, 3.442, 21.392], [9.466, 4.864, 18.401], [1.561, 8.693, 21.674], [0.446, 10.442, 21.385], [0.123, 5.192, 23.201], [5.37, 5.192, 23.204], [1.715, 8.606, 19.521], [3.008, 6.658, 15.613], [9.474, 6.941, 22.778], [8.222, 10.434, 21.198], [1.856, 7.222, 17.337], [1.828, 3.04, 17.408], [5.099, 10.341, 16.282], [0.434, 1.515, 18.021], [2.969, 3.443, 21.194], [9.479, 10.438, 22.778], [8.183, 5.193, 23.152], [8.185, 1.693, 23.153], [0.418, 8.719, 17.772], [2.929, 5.197, 23.148], [3.48, 2.392, 15.584], [1.005, 2.443, 15.173], [6.81, 8.691, 21.682], [2.965, 6.95, 21.192], [0.444, 3.443, 21.386], [2.933, 1.694, 23.147], [4.221, 6.943, 22.777], [5.373, 1.69, 23.204], [8.356, -0.027, 19.169], [1.854, 1.776, 19.574], [8.183, 8.69, 23.154], [5.668, 5.291, 18.086], [9.03, 1.434, 14.807], [0.626, 5.627, 18.047], [3.914, 6.83, 11.959], [10.028, 3.01, 13.904], [1.09, 8.696, 13.041], [9.11, 2.396, 17.174], [7.092, 1.611, 19.399], [2.159, 3.16, 15.842], [8.676, 3.828, 15.237], [3.708, 8.418, 12.701], [0.329, 8.236, 14.346], [0.162, 0.612, 14.844], [4.224, 5.573, 12.691], [0.489, 9.25, 15.471], [9.636, 7.12, 17.348], [7.846, 6.384, 14.94], [0.986, 6.918, 14.696], [9.319, 8.222, 13.941], [8.392, 2.391, 15.764], [6.906, 2.039, 15.97]]}, "run_times": ["melt and quench of 2 cells with the learned potential PET-MAD, 64 runs (164 atoms): 2,331 to 5,961 s each on 4 vCPUs (AMD EPYC, Intel Xeon).", "r²SCAN relaxation, 128 runs (164 atoms): 110 to 1,378 s each on 16 vCPUs (AMD EPYC, Intel Xeon).", "HSE06 single point, 4 runs (164 atoms): 411 to 694 s each on 16 vCPUs (AMD EPYC, Intel Xeon)."]}